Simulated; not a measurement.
{"material": "amorphous SiO₂/largely crystalline HfO₂ with an oxide layer of 75% Tc and 25% B", "family": "dipole layers between amorphous silica and largely crystalline hafnia", "design": {"dopant": "B", "codopant": "Tc", "share": 75}, "added_cations_1e14_per_cm2": {"B": 1.81, "Tc": 5.44}, "method": "Learned potentials made this structure. NEP89 quenched the two films, and PET-MAD relaxed them, and then, with every mass set to 25 u, melted the middle of the stack at 5000 K, held it at 3200 K for 4.5 ps, cooled it to 1400 K in 9 ps and then to 100 K, and relaxed it. r²SCAN at 500 eV (PAW, Γ point, dipole correction) then relaxed it for up to 12 steps, towards 0.12 eV/Å. Atoms tagged 0 stayed where the potentials put them, and those tagged 2 moved as one body. The undoped stacks' and crystalline oxides' values were calculated beforehand in the DFT code, with the same PAW files. A threshold shift is the vacuum step of a blank, which is the same stack with a layer of HfO₂, less this stack's. In trials with Tc alone, no chain of bonds joined the silica to the hafnia in 8 of 11 cells. The shift of such a cell is that of two separate faces with the oxide between them, and not of a bonded gate stack.", "check_against_measurements": "This method missed its check: for six elements, differences between mean shifts were 0.32 V off, where 0.25 was allowed and predicting no change gives 0.44. That supports a large change's direction, and not its size. The other quantities are unchecked. No measured shift was compared for B. No measured shift was compared for Tc.", "limits": "There is no silicon channel, gate metal or fixed charge, and the layer was put at the interface by hand. The potentials have no explicit long-range electrostatics. PET-MAD's energies favour large dipoles more than r²SCAN's do, so it probably exaggerates differences between layers. The slab's free faces can set its gap. The melt's height is fixed by an assumed volume for each oxide, which the added thickness mostly repeats.", "note": "This is one small glass. Its step scatters from glass to glass by 0.6 to 1.2 V, depending on the layer, so only the mean of many is a prediction. A state's shares are as the DFT code divides it among the atoms, and another division would give other shares.", "zero_of_the_shifts": "The blank only adds HfO₂ to HfO₂, which should shift nothing, yet its vacuum step lies 0.26 ± 0.05 V from that of the stack with no layer, for an unknown cause. So the zero of these shifts is unsure by about that much, and those from the blank were mostly more negative than the measured ones.", "left_out_of_the_mean_because": "the gap was under 0.2 eV", "r2SCAN": {"vacuum_step_hafnia_less_silica_eV": 0.488, "slab_gap_eV": 0.049, "highest_filled_state_shares": {"O": 0.94, "Si": 0.0, "Hf": 0.06, "Tc": 0.0, "B": 0.0}, "lowest_empty_state_shares": {"O": 0.5, "Si": 0.01, "Hf": 0.01, "Tc": 0.48, "B": 0.0}, "threshold_shift_V": -1.579, "largest_force_left_eV_per_angstrom": 0.108, "dopants": {"B": {"effective_coordination_number": 2.96, "oxygen_bond_angstrom": 1.367, "share_of_its_oxygens_on_Si": 0.4, "share_of_its_oxygens_on_Hf": 0.4}, "Tc": {"effective_coordination_number": 3.89, "oxygen_bond_angstrom": 1.716, "share_of_its_oxygens_on_Si": 0.12, "share_of_its_oxygens_on_Hf": 0.33}}, "Si_O_Si_bridges": 45, "oxygens_on_one_Si": 7, "O_O_bonds": 0}, "structure_from_the_learned_potentials": {"cell_angstrom": [10.5, 10.5, 32.0], "elements": "O O O Si O O Si Si O O O O O O Si O O Si Si O O O Si O O Si Si Si Si O O O Si Si O O O O O O O O O Si O Si O O O O O O Si Si Si O Si O Si O Si O O Si O Si Si O O O O O O O Hf Hf O O O Hf O O O Hf O Hf Hf O O O O Hf O Hf O O Hf O Hf O Hf O O Hf O Hf O O O O O O Hf O O O O Hf Hf Hf O O O O O Hf O Hf O O O Hf Hf Hf O O Hf O Hf O O O O O O O O O O Tc Tc O Tc O O Tc O Tc O O O O O B O O O O O Tc O O O B O O", "tags": "01010100010011000111100111110000001010000111001100110011100000001111001121211112211112222111111121111222212212222111221122211112121121122122112111111111111111111111111111111111", "positions_angstrom": [[1.491, 1.993, 9.028], [2.364, 4.175, 10.622], [9.067, 2.102, 5.523], [6.161, 9.56, 10.77], [9.126, 8.83, 7.68], [2.816, 5.622, 12.857], [10.117, 4.784, 8.404], [3.852, 3.66, 6.692], [1.049, 8.034, 7.747], [5.223, 8.427, 10.217], [8.272, 7.332, 5.68], [5.706, 0.946, 8.25], [7.62, 2.004, 10.041], [0.283, 10.207, 8.983], [5.2, 6.271, 7.306], [8.322, 10.027, 5.485], [3.523, 3.583, 8.252], [0.838, 0.797, 9.991], [2.143, 4.247, 12.227], [0.568, 4.291, 12.476], [8.945, 8.794, 12.41], [2.605, 4.09, 5.779], [10.39, 8.672, 8.683], [1.833, 10.469, 11.013], [9.512, 6.262, 11.988], [8.653, 1.944, 11.304], [7.979, 9.898, 13.149], [9.793, 4.721, 11.576], [1.323, 4.971, 6.154], [8.034, 4.657, 5.876], [4.728, 7.453, 6.3], [4.507, 6.543, 8.754], [7.152, 0.854, 9.001], [3.943, 8.838, 6.596], [2.694, 7.939, 10.394], [4.949, 4.838, 6.602], [10.105, 4.702, 9.991], [9.481, 3.463, 7.7], [6.614, 1.457, 5.804], [8.233, 0.871, 7.782], [0.058, 4.29, 5.414], [7.344, 9.904, 9.737], [2.734, 3.021, 13.092], [3.951, 7.916, 9.391], [1.112, 4.947, 7.782], [1.286, 8.006, 6.134], [10.155, 1.503, 10.865], [3.684, 2.098, 10.452], [4.82, 10.1, 6.169], [6.773, 6.34, 7.567], [8.704, 3.513, 11.843], [10.024, 7.918, 10.057], [9.26, 3.594, 6.083], [5.319, 1.043, 6.659], [2.725, 2.999, 9.519], [3.491, 9.141, 12.622], [4.764, 1.772, 11.565], [9.29, 6.03, 7.765], [9.034, 8.709, 6.056], [0.013, 8.662, 5.406], [8.076, 6.075, 6.683], [2.578, 8.879, 5.746], [1.52, 6.485, 5.657], [8.101, 0.973, 6.159], [6.551, 9.166, 12.275], [2.259, 8.976, 11.594], [9.972, 7.804, 11.685], [0.956, 8.219, 12.222], [3.565, 8.89, 8.175], [4.25, 2.17, 6.263], [5.462, 0.499, 10.951], [8.072, 0.88, 12.388], [6.882, 5.276, 25.887], [8.369, 7.19, 21.524], [4.17, 5.513, 25.987], [1.606, 1.366, 18.091], [3.585, 1.034, 17.328], [5.216, 7.362, 21.978], [10.079, 7.2, 16.112], [4.287, 1.61, 26.027], [8.194, 0.162, 26.029], [0.69, 3.044, 18.311], [3.774, 3.173, 20.391], [1.432, 10.066, 20.812], [0.535, 10.129, 22.566], [6.952, 7.204, 25.201], [1.388, 3.469, 24.418], [5.249, 7.226, 26.42], [10.468, 3.393, 26.006], [8.442, 10.195, 21.016], [7.89, 4.028, 18.815], [9.272, 5.641, 22.269], [4.914, 4.493, 14.202], [5.056, 9.374, 13.908], [8.266, 1.319, 23.621], [7.019, 5.535, 12.904], [9.545, 8.984, 25.822], [0.921, 2.695, 20.943], [9.874, 3.8, 19.667], [8.895, 3.764, 21.519], [7.682, 1.984, 21.7], [8.011, 7.962, 26.594], [8.297, 6.086, 24.056], [9.16, 5.013, 25.581], [5.678, 1.86, 24.594], [1.596, 6.937, 21.249], [2.701, 2.02, 24.945], [4.881, 5.3, 24.172], [0.396, 1.8, 23.934], [2.316, 4.926, 25.424], [2.965, 10.402, 26.186], [8.47, 8.917, 24.112], [6.372, 3.782, 24.439], [5.696, 3.084, 11.866], [3.395, 9.5, 23.826], [2.747, 8.698, 21.23], [10.244, 6.673, 26.067], [4.16, 8.84, 25.656], [9.352, 8.792, 22.16], [4.721, 9.272, 22.172], [4.618, 3.56, 26.501], [5.478, 10.421, 26.147], [8.005, 3.2, 25.485], [9.676, 5.673, 18.389], [0.242, 8.45, 20.59], [4.318, 5.695, 22.036], [9.073, 8.561, 18.297], [9.372, 1.705, 25.364], [0.234, 5.391, 20.777], [0.193, 0.256, 25.974], [5.279, 3.078, 18.144], [5.206, 0.912, 19.129], [6.814, 0.02, 24.521], [8.68, 0.071, 19.093], [4.849, 9.963, 20.305], [2.864, 7.254, 25.882], [1.674, 0.124, 24.453], [2.843, 1.02, 22.247], [1.28, 6.731, 24.675], [5.785, 8.674, 24.253], [6.647, 3.585, 22.576], [10.498, 4.915, 23.935], [0.822, 8.7, 24.79], [0.361, 0.106, 18.961], [4.713, 7.404, 14.484], [7.274, 3.178, 14.356], [1.247, 7.516, 18.23], [0.158, 7.162, 22.832], [4.277, 10.288, 15.43], [6.19, 4.394, 18.798], [9.934, 0.951, 15.49], [9.968, 2.469, 14.789], [2.584, 2.53, 21.381], [8.957, 1.921, 19.862], [9.412, 10.296, 14.288], [10.133, 7.244, 17.793], [2.707, 3.711, 22.726], [3.202, 6.451, 14.464], [6.182, 0.119, 22.574], [3.277, 1.937, 15.146], [2.011, 7.584, 14.682], [3.053, 5.454, 15.786], [2.633, 1.048, 19.765], [3.418, 2.082, 13.814], [5.996, 5.656, 17.712], [4.299, 1.278, 13.084], [8.934, 0.95, 16.873], [3.093, 5.867, 20.542], [1.029, 0.591, 16.125], [6.304, 4.077, 13.326], [2.611, 6.455, 22.999], [5.689, 4.971, 20.344], [6.955, 9.875, 14.427], [3.75, 0.902, 15.979], [6.207, 1.992, 20.403], [6.843, 0.187, 18.376]]}, "structure_after_r2SCAN": {"cell_angstrom": [10.5, 10.5, 32.0], "elements": "O O O Si O O Si Si O O O O O O Si O O Si Si O O O Si O O Si Si Si Si O O O Si Si O O O O O O O O O Si O Si O O O O O O Si Si Si O Si O Si O Si O O Si O Si Si O O O O O O O Hf Hf O O O Hf O O O Hf O Hf Hf O O O O Hf O Hf O O Hf O Hf O Hf O O Hf O Hf O O O O O O Hf O O O O Hf Hf Hf O O O O O Hf O Hf O O O Hf Hf Hf O O Hf O Hf O O O O O O O O O O Tc Tc O Tc O O Tc O Tc O O O O O B O O O O O Tc O O O B O O", "tags": "01010100010011000111100111110000001010000111001100110011100000001111001121211112211112222111111121111222212212222111221122211112121121122122112111111111111111111111111111111111", "positions_angstrom": [[1.491, 1.993, 9.028], [2.35, 4.209, 10.584], [9.067, 2.102, 5.523], [6.143, 9.57, 10.771], [9.126, 8.83, 7.68], [2.773, 5.669, 12.829], [10.117, 4.784, 8.404], [3.852, 3.66, 6.692], [1.049, 8.034, 7.747], [5.215, 8.435, 10.207], [8.272, 7.332, 5.68], [5.706, 0.946, 8.25], [7.621, 2.021, 10.016], [0.272, 10.208, 8.991], [5.2, 6.271, 7.306], [8.322, 10.027, 5.485], [3.523, 3.583, 8.252], [0.827, 0.806, 9.996], [2.126, 4.284, 12.193], [0.552, 4.285, 12.445], [8.878, 8.806, 12.319], [2.605, 4.09, 5.779], [10.39, 8.672, 8.683], [1.822, 10.486, 11.017], [9.497, 6.269, 11.98], [8.638, 1.962, 11.293], [7.943, 9.907, 13.125], [9.774, 4.731, 11.571], [1.323, 4.971, 6.154], [8.034, 4.657, 5.876], [4.728, 7.453, 6.3], [4.507, 6.543, 8.754], [7.152, 0.854, 9.001], [3.943, 8.838, 6.596], [2.68, 7.955, 10.392], [4.949, 4.838, 6.602], [10.091, 4.701, 9.984], [9.481, 3.463, 7.7], [6.614, 1.457, 5.804], [8.233, 0.871, 7.782], [0.058, 4.29, 5.414], [7.337, 9.91, 9.742], [2.752, 3.049, 13.003], [3.941, 7.917, 9.396], [1.112, 4.947, 7.782], [1.286, 8.006, 6.134], [10.143, 1.523, 10.86], [3.684, 2.126, 10.443], [4.82, 10.1, 6.169], [6.773, 6.34, 7.567], [8.67, 3.535, 11.825], [10.029, 7.896, 10.038], [9.26, 3.594, 6.083], [5.319, 1.043, 6.659], [2.713, 3.011, 9.515], [3.458, 9.137, 12.633], [4.758, 1.781, 11.553], [9.29, 6.03, 7.765], [9.034, 8.709, 6.056], [0.013, 8.662, 5.406], [8.076, 6.075, 6.683], [2.578, 8.879, 5.746], [1.52, 6.485, 5.657], [8.101, 0.973, 6.159], [6.506, 9.183, 12.276], [2.238, 8.988, 11.599], [9.944, 7.812, 11.671], [0.92, 8.245, 12.211], [3.565, 8.89, 8.175], [4.25, 2.17, 6.263], [5.449, 0.515, 10.915], [8.028, 0.904, 12.359], [6.498, 5.255, 25.727], [7.986, 7.204, 21.363], [3.786, 5.492, 25.827], [1.329, 1.417, 18.008], [3.353, 1.069, 17.259], [4.839, 7.332, 21.824], [9.579, 7.265, 15.742], [3.903, 1.589, 25.866], [7.81, 0.14, 25.869], [0.392, 3.082, 18.111], [3.522, 3.079, 20.273], [1.061, 10.034, 20.635], [0.181, 10.098, 22.387], [6.568, 7.182, 25.041], [1.004, 3.448, 24.258], [4.864, 7.205, 26.26], [10.084, 3.372, 25.846], [8.146, 10.257, 20.832], [7.607, 4.285, 18.672], [8.885, 5.648, 22.119], [4.88, 4.545, 14.112], [5.012, 9.401, 13.949], [7.901, 1.294, 23.457], [6.909, 5.632, 12.704], [9.16, 8.962, 25.662], [0.632, 2.775, 20.758], [9.565, 3.864, 19.471], [8.615, 3.752, 21.331], [7.419, 2.022, 21.548], [7.627, 7.94, 26.434], [7.913, 6.065, 23.896], [8.776, 4.992, 25.421], [5.293, 1.839, 24.434], [1.222, 6.932, 21.104], [2.317, 1.998, 24.785], [4.496, 5.279, 24.012], [0.01, 1.784, 23.766], [1.932, 4.904, 25.264], [2.581, 10.381, 26.026], [8.085, 8.896, 23.952], [5.988, 3.76, 24.279], [5.719, 3.085, 11.842], [3.008, 9.484, 23.661], [2.395, 8.696, 21.049], [9.859, 6.652, 25.907], [3.776, 8.819, 25.496], [8.969, 8.791, 22.003], [4.352, 9.242, 22.022], [4.233, 3.539, 26.341], [5.094, 10.4, 25.987], [7.621, 3.179, 25.325], [9.56, 5.829, 18.11], [-0.118, 8.434, 20.366], [3.926, 5.685, 21.903], [8.721, 8.653, 17.984], [8.988, 1.684, 25.204], [-0.153, 5.434, 20.599], [-0.192, 0.234, 25.814], [5.065, 3.172, 17.987], [4.928, 0.926, 19.019], [6.43, -0.001, 24.361], [8.366, 0.137, 18.922], [4.528, 9.964, 20.145], [2.479, 7.232, 25.722], [1.29, 0.102, 24.293], [2.462, 1.031, 22.119], [0.896, 6.71, 24.515], [5.401, 8.653, 24.093], [6.373, 3.597, 22.433], [10.126, 4.904, 23.762], [0.438, 8.678, 24.63], [0.027, 0.155, 18.754], [4.672, 7.404, 14.504], [7.313, 3.419, 14.325], [0.921, 7.864, 17.655], [-0.241, 7.172, 22.66], [4.163, 10.324, 15.397], [5.879, 4.536, 18.653], [9.794, 1.009, 15.346], [9.884, 2.475, 14.544], [2.271, 2.543, 21.265], [8.641, 2.0, 19.596], [9.349, 10.256, 14.201], [9.812, 7.396, 17.413], [2.405, 3.724, 22.593], [3.16, 6.459, 14.471], [5.797, 0.078, 22.424], [3.138, 1.945, 15.067], [1.945, 7.558, 14.721], [3.026, 5.421, 15.754], [2.29, 1.039, 19.663], [3.37, 2.094, 13.759], [5.59, 5.816, 17.605], [4.287, 1.294, 13.063], [8.7, 1.112, 16.635], [2.697, 5.83, 20.396], [0.849, 0.624, 16.018], [6.286, 4.174, 13.245], [2.227, 6.449, 22.846], [5.324, 4.98, 20.217], [6.905, 9.922, 14.405], [3.58, 0.924, 15.94], [5.95, 1.994, 20.266], [6.542, 0.255, 18.166]]}, "run_times": ["melt and quench of 2 cells with the learned potential PET-MAD, 64 runs (176 atoms): 3,810 to 7,221 s each on 4 vCPUs (AMD EPYC).", "r²SCAN relaxation, 127 runs (176 atoms): 197 to 989 s each on 16 vCPUs (AMD EPYC, Intel Xeon).", "HSE06 single point, 3 runs (176 atoms): 1,290 to 1,454 s each on 16 vCPUs (AMD EPYC, Intel Xeon)."]}